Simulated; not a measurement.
{"formula": "SrZr(PO4)2", "space_group": "C2/m", "property": "Bader charges", "method": {"name": "r²SCAN, with Bader's analysis of the density", "program": "our DFT code", "known_error": "In our tests on over 100 crystals, our DFT code's and VASP's mean charges of an element differed by 0.01 e in the median, and by about 0.3 e at most, in perchlorates, where our DFT code's match a calculation with all the electrons."}, "notes": ["Sites are numbered by element in the order of the structure's list, and are given only where an element's atoms differ by 0.05 e or more.", "A Bader charge is not an oxidation state: in a salt it's usually smaller, and in an alloy it also counts how the atoms share the space.", "Our own script averages the atoms' charges, and gives any maximum of the density on a bond between two like atoms of a non-metal or metalloid to those atoms.", "The remaining notes are on the crystal's structure and ground state.", "The gap in r²SCAN is typically 20 to 30% too narrow, by our tests."], "structure": {"cell": {"a": 8.324, "b": 5.339, "c": 7.554, "beta": 92.3}, "sites": [["Sr", "2a", 0, 0, 0], ["Zr", "2c", 0, 0, 0.5], ["P", "4i", 0.3639, 0, 0.7294], ["O", "4i", 0.2366, 0, 0.5765], ["O", "4i", 0.2974, 0, 0.9116], ["O", "8j", 0.0303, 0.2633, 0.2958]], "relaxed_in": "r²SCAN", "starting_structure": "a calculated one from the Open Quantum Materials Database"}, "values": {"mean_charges_e": {"Sr": 1.73, "Zr": 2.8, "P": 3.89, "O": -1.54}, "charges_of_unlike_sites_e": {"O1": -1.51, "O2": -1.58, "O3": -1.53}, "mean_basin_volumes_Å3": {"Sr": 18.1, "Zr": 10.0, "P": 2.8, "O": 16.5}}, "ground_state": {"method": "r²SCAN", "program": "our DFT code", "energy_above_hull_meV_per_atom": 10, "magnetic_order": "none"}, "repeats": [{"of": "Bader's analysis", "report": ["The program critic2 divided VASP's r²SCAN density of our DFT code's structure among the atoms by Bader's method.", "Bader charges, in e, as each element's mean: Sr +1.73, Zr +2.79, P +3.75 and O −1.50.", "Against calculations with all electrons, VASP's density in such compounds gives a charge that is about 0.1 e too small for P.", "Where an element's atoms differ, their charges by site are: O1 −1.47, O2 −1.54 and O3 −1.50."]}], "notes_on_the_results": {"notes": ["The remaining notes are on the crystal's structure and ground state.", "Another structure of this formula, one from the Materials Project in space group P-1, lies 6 meV per atom below the crystal."]}, "run_times": {"this_property": ["Our DFT code, r²SCAN single point with Bader charges (12 atoms, 240 k-points): 18 s on 4 vCPUs (AMD EPYC)."]}}